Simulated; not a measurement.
{"formula": "BiTeCl", "space_group": "P6_3mc", "property": "relaxed structure and ground state", "method": {"name": "BEEF-vdW", "program": "VASP 6.6.1", "in_general": "The crystal is relaxed with density functional theory in VASP, a plane-wave PAW code, using BEEF-vdW, a nonlocal van der Waals functional that was trained on molecules, solids and surfaces, with spin. DFT starts from a learned potential's guess (PET-MAD or PET-OMat) where that lies near the starting structure, and from the starting structure too where the guess goes far. A few collinear magnetic orders are tried wherever a moment survives, and the relaxation keeps the starting symmetry unless such an order lowers it. All this is at 0 K, for perfectly ordered crystals, without zero-point energy, spin–orbit coupling or a Hubbard U. VASP gives the energies, forces and stresses, and our own optimiser moves the atoms and the cell, with the stress corrected for the finite cutoff.", "caveats": ["Spin–orbit coupling, which is left out, may narrow or close this gap. In our tests on 266 insulators with bismuth, pooled over methods from PBE and r²SCAN to hybrids and G₀W₀, it took 0.45 eV off the gap in the median, and up to 1.7."]}, "values": {"volume_Å3_per_atom": 37.0, "density_g_per_cm3": 5.57, "formation_energy_eV_per_atom": -0.679, "band_gap_eV": 1.45, "least_direct_gap_eV": 1.52, "magnetic_order": "none"}, "structure": {"cell": {"a": 4.341, "c": 13.601}, "sites": [["Bi", "2b", "1/3", "2/3", 0], ["Te", "2b", "1/3", "2/3", 0.3704], ["Cl", "2a", 0, 0, 0.1249]], "relaxed_in": "BEEF-vdW", "starting_structure": "a calculated one from the Materials Project", "before_relaxation": {"space_group": "P6_3mc", "cell": {"a": 4.284, "c": 13.09}, "sites": [["Bi", "2b", "1/3", "2/3", 0], ["Te", "2b", "1/3", "2/3", 0.3668], ["Cl", "2a", 0, 0, 0.126]]}}, "notes_on_the_results": {"notes": ["Relaxed BiTeCl: space group P6_3mc, 6 atoms in the primitive cell, 37.00 Å³ per atom, 5.57 g/cm³", "Neighbours: Bi has 3 Cl at 3.03 Å and 3 Te at 3.06 Å. Te has 3 Bi at 3.06 Å. Cl has 3 Bi at 3.03 Å.", "The strongest bonds, judged by their lengths, form layers, and the shortest contact between those is Te–Cl at 4.17 Å.", "Formation energy: −0.679 eV per atom, from rhombohedral Bi (space group R-3m), trigonal Te (space group P3_121) and Cl₂ molecules.", "Magnetism: no moments survive from a start with parallel spins.", "Band gap (BEEF-vdW): 1.45 eV, indirect, from a point near k = (0.05, 0.05, 0) to Γ. At their nearest, the two edges' k-points lie 0.14 Å⁻¹ apart. The least direct gap is 1.52 eV, at Γ. Spin–orbit coupling, which is left out, may narrow or close this gap. In our tests on 266 insulators with bismuth, pooled over methods from PBE and r²SCAN to hybrids and G₀W₀, it took 0.45 eV off the gap in the median, and up to 1.7. Here k is in the reciprocal axes of the conventional cell."]}, "run_times": {"this_calculation": ["VASP, BEEF-vdW single point (6 atoms, 50 k-points, spin-polarised, light settings): 48 s on 16 vCPUs (AMD EPYC).", "The learned potential PET-OMat, finite-difference Hessian to precondition DFT's relaxation, 2 runs (6 atoms): 7 s each on 4 vCPUs (AMD EPYC).", "VASP, BEEF-vdW relaxation, 2 runs (6 atoms): 1.7 min (147 k-points, 3 steps) and 1.8 min (50 k-points, 4 steps) on 16 vCPUs (AMD EPYC).", "VASP, BEEF-vdW single point with band energies (6 atoms, 54 k-points, bands at 73 k-points): 77 s on 16 vCPUs (AMD EPYC).", "Together these used 89 vCPU-minutes."]}}